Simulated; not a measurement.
{"formula": "Rb2KHoF6", "space_group": "Fm-3m", "property": "electric field gradients and quadrupole couplings", "method": {"name": "r²SCAN", "program": "our DFT code", "known_error": "In our tests on 74 crystals, 83 quadrupole couplings of various elements lay typically 10% from the measured ones, and within 25% four times in five, though small ones can be far off."}, "notes": ["The gradients are for atoms at rest. Vzz is the tensor's principal value of largest size.", "The remaining notes are on the crystal's structure and ground state.", "Ho is calculated as trivalent, with its 4f electrons held in the core, so their moment and levels are left out. Its PAW file is pslibrary's, regenerated with an added f projector that was set by agreement with VASP.", "The gap in r²SCAN is usually too narrow, but the 4f levels that are left out, above all Pr's and Tb's, can really lie inside a wide gap, and make the real one narrower still."], "values": {"sites": {"Rb": {"Vzz_1e21_V_per_m2": 0.0}, "K": {"Vzz_1e21_V_per_m2": 0.0}, "Ho": {"Vzz_1e21_V_per_m2": 0.0}, "F": {"Vzz_1e21_V_per_m2": -0.84, "asymmetry": 0.0, "Vzz_axis": "along ⟨100⟩ (towards a neighbouring Ho)"}}}, "structure": {"cell": {"a": 9.293}, "sites": [["Rb", "8c", 0.25, 0.25, 0.25], ["K", "4a", 0, 0, 0], ["Ho", "4b", 0.5, 0.5, 0.5], ["F", "24e", 0.2694, 0, 0]], "relaxed_in": "r²SCAN", "starting_structure": "a calculated one from the Open Quantum Materials Database"}, "ground_state": {"method": "r²SCAN", "program": "our DFT code", "energy_above_hull_meV_per_atom": 29, "magnetic_order_without_4f_moments": "none"}, "notes_on_the_results": {"notes": ["Among the atoms of F, Vzz lies along 3 different directions.", "By Löwdin's projections, F's p orbital along the axis of Vzz holds 1.89 electrons, and the two across it 1.91 each on average. These counts move charge from anions to cations, so they compare only between sites with like neighbours, and to about 0.03 electron. In our tests an imbalance of under 0.2 electron followed the gradient poorly.", "The remaining notes are on the crystal's structure and ground state.", "The crystal lies 29 meV per atom above another structure of this formula, one built by analogy with a form of Rb₂KYF₆, in space group P2_1/c."]}, "run_times": {"this_property": ["Our DFT code, r²SCAN single point with electric field gradients (10 atoms, 6×6×6 k-mesh): 7 s on 4 vCPUs (AMD EPYC).", "Our DFT code, r²SCAN single point (10 atoms, 6×6×6 k-mesh): 7 s on 4 vCPUs (AMD EPYC).", "Together these used 56 vCPU-seconds."]}}